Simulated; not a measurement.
{"formula": "CoBr2", "space_group": "P2_1/m", "property": "the electronic and static permittivities, Born charges and optical vibrations at Γ", "method": {"name": "the dielectric response, starting from the crystal as relaxed in PBEsol", "program": "our DFT code", "as_run": ["Our DFT code calculated the response to a field and the vibrations at Γ by perturbation theory in PBEsol, for the relaxed crystal, in its magnetic order."], "in_general": "Perturbation theory gives the electronic permittivity and, except in most magnets, the Born charges. Where it can't take the ground state's functional, another stands in. Harmonic vibrations give the ions' part. Against measurements, r²SCAN's electronic permittivity was typically 5% off (HSE06's 2%), at worst 31% high or 66% low, and the top frequency 3%. Across 120 crystals, r²SCAN's static permittivity was typically 4% off below 20, and 21% above. Our DFT code gives the electrons' response and force constants. A repeat uses VASP. Our own scripts take slopes where runs give only forces or Berry phases, impose symmetry and sum rules, find the modes, and apply Gonze and Lee's formulas.", "caveats": ["In our tests r²SCAN's ε∞ was 7% above measurement in GaAs, but 29% in Cu₂O, whose band edge has d states."]}, "notes": ["Our DFT code calculated the response to a field and the vibrations at Γ by perturbation theory in PBEsol, for the relaxed crystal, in its magnetic order."], "caution": "Some of these results are doubtful; see the notes after them.", "values": {"electronic_permittivity": null, "static_permittivity": null, "refractive_index": null, "birefringence": null, "lowest_optical_vibration_at_Γ_in_cm⁻¹": null, "highest_vibration_at_Γ_without_the_longitudinal_shift_in_cm⁻¹": null, "highest_vibration_at_Γ_with_the_longitudinal_shift_in_cm⁻¹": null}, "structure": {"cell": {"a": 6.027, "b": 3.624, "c": 6.463, "beta": 90.78}, "sites": [["Co", "2e", 0.2142, 0.25, 0.4985], ["Br", "2e", 0.5942, 0.25, 0.7067], ["Br", "2e", 0.9037, 0.25, 0.2585]], "relaxed_in": "PBEsol", "starting_structure": "a calculated one from the Materials Project"}, "notes_on_the_results": {"notes": ["This tool's values are printed only as calculated, and are too unsure to count as results. In PBEsol the least direct gap is only 0.27 eV, under our limit of 0.3 eV, below which the response to a field may not be converged.", "Electronic permittivity ε∞, with the ions held: 24.20 along b, and from 5.11 to 14.92 in the plane of a and c, with a mean of 14.74. Well below the gap and above the vibrations, the mean gives a refractive index of 3.839, and the birefringence is 2.659. Light that passes straight through the layers has indices of 3.861 and 4.919, which differ by 1.059. In PBEsol, whose gaps are usually too narrow, the least direct gap is only 0.27 eV, so the index and the figures that follow from it may be too large. In our tests r²SCAN's ε∞ was 7% above measurement in GaAs, but 29% in Cu₂O, whose band edge has d states.", "Born charges in e, as means over directions: Co +0.89 (principal values +0.37, +0.69 and +1.59), Br1 −0.75 (principal values −0.99, −0.86 and −0.39), Br2 −0.14 (principal values −0.64, −0.27 and +0.50).", "Static permittivity, with the ions free and the cell held: 25.0 along b, and from 5.33 to 16.4 in the plane of a and c, with a mean of 15.6. For a field straight across the layers it is 5.33. Of the 0.84 that the ions add to the mean, 0.38 comes from the vibration at 183 cm⁻¹ (kinetic energy 68% Co and 32% Br), 0.24 from that at 106 cm⁻¹ (100% Br) and 0.15 from that at 100 cm⁻¹ (92% Br). The polar vibrations' mean frequency, weighted by what each adds and taken over inverse squares, is 131 cm⁻¹.", "Optical vibrations at Γ, without the longitudinal shift, in cm⁻¹: 77, 78, 94, 100*, 103, 106*, 135, 159, 163*, 177*, 178, 183, 183*, 207, 238*. Those marked * are infrared-active. The lowest one's kinetic energy is 60% Br and 40% Co, and the highest one's 65% Co and 35% Br. With the field that a long polar wave brings, the highest frequency in any direction is 241 cm⁻¹."], "on_the_method": {"caveats": ["This tool's values are printed only as calculated, and are too unsure to count as results.", "In PBEsol, whose gaps are usually too narrow, the least direct gap is only 0.27 eV, so the index and the figures that follow from it may be too large."]}}, "run_times": {"this_calculation": ["Our DFT code, PBEsol DFPT Γ-point phonons, permittivity and Born charges with their ground state (12 atoms, 150 k-points, 1,080-point k-mesh for the field's response in a reduced basis, spin-polarised): 6.1 min on 32 vCPUs (AMD EPYC)."]}}